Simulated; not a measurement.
{"formula": "Cs3CdI5", "space_group": "Pnma", "property": "refractive index and optical absorption", "method": {"name": "r²SCAN+rVV10 by independent particles, moved to HSE06's gap, without excitons, local fields, phonons or spin–orbit coupling", "program": "dft", "known_error": "In our tests on 54 crystals with direct gaps over 1.2 eV, it missed the refractive index measured below the gap by 3% on average, while Abbe numbers were about a quarter too high, and absorption near the edge was often only half the measured."}, "notes": ["If p, d or f levels of I form a band edge, spin–orbit coupling mixes them, which can brighten a weak or forbidden transition, though not one that parity forbids, and can shrink the spread between polarisations.", "The onsets share the error of HSE06's gap. In our tests on 31 oxides and halides of Zn, Cd, Ga, In, Ge, Sn or Sb, HSE06's gap was nearly always narrower than the measured one, by 0.55 eV on average.", "The remaining notes are on the crystal's structure and ground state.", "The gap of a halide in r²SCAN+rVV10 is typically 25 to 35% too narrow, by our tests.", "With spin–orbit coupling a gap in r²SCAN+rVV10 is usually too narrow, so it needn't be nearer the real one than the gap without."], "caution": "Some of these results are doubtful; see the notes after them.", "values": {"refractive_index_at_long_wavelengths": 1.85, "electronic_permittivity": 3.42, "refractive_index_at_589_nm": 1.9, "refractive_index_at_589_nm_by_polarisation": {"along a": 1.89, "along b": 1.92, "along c": 1.9}, "birefringence_at_long_wavelengths": 0.026, "birefringence_at_589_nm": 0.028, "abbe_number": 22, "onset_of_direct_absorption_at_1_per_μm_eV": 4.02, "onset_above_band_gap_eV": 0.13, "onset_of_direct_absorption_at_10_per_μm_eV": 4.47, "direct_absorption_at_589_nm_per_μm": 0, "efficiency_of_an_ideal_solar_cell_0.5_μm_thick_by_direct_absorption_percent": 0.0}, "structure": {"cell": {"a": 9.924, "b": 11.838, "c": 14.641}, "sites": [["Cs", "4c", 0.0735, 0.25, 0.0513], ["Cs", "8d", 0.074, 0.0135, 0.3283], ["Cd", "4c", 0.1897, 0.25, 0.6068], ["I", "4c", 0.1294, 0.25, 0.7925], ["I", "4c", 0.3156, 0.25, 0.2647], ["I", "4c", 0.4524, 0.25, 0.9963], ["I", "8d", 0.1885, 0.5473, 0.0609]], "relaxed_in": "r²SCAN+rVV10", "starting_structure": "a calculated one from the Materials Project"}, "ground_state": {"method": "r²SCAN+rVV10", "program": "dft", "energy_above_hull_meV_per_atom": 0, "magnetic_order": "none"}, "notes_on_the_results": {"notes": ["Every transition is moved up by 0.54 eV, which makes the least direct gap 3.90 eV, as in HSE06. That is also its band gap.", "The transition across r²SCAN+rVV10's least direct gap, at Γ, is weak: its Kane energy 2|p|²/m is 0.94 eV, as a mean over polarisations (0.00 along a, 0.00 along b and 2.8 along c). The first transition at that point whose mean Kane energy is 1 eV or more lies 0.34 eV higher.", "Some polarisation reaches 1 per μm at 3.92 eV, and at 4.26 eV all of them do, a spread of 0.34 eV. By axis, it is first reached at 4.05 eV along a, 4.26 eV along b and 3.92 eV along c.", "Up to 11 eV, the mean ε₂, smoothed by 0.1 eV, has peaks of 1.6 at 5.0 eV and 5.8 at 6.5 eV.", "Spin–orbit coupling, which is left out, narrows the least direct gap by 0.27 eV, and may move the onsets by as much.", "The remaining notes are on the crystal's structure and ground state.", "The ground state's band edges weren't searched for again with spin–orbit coupling, so its gap with that may be too wide."]}, "run_times": {"this_property": ["HSE06 single point (36 atoms, 4 k-points): 43 s on 32 vCPUs (Intel Xeon).", "r²SCAN+rVV10 single point with independent-particle optics (36 atoms, 12 k-points, 542 bands, k·p interpolation between the k-points): 4.9 min on 16 vCPUs (Intel Xeon).", "r²SCAN+rVV10 single point with independent-particle optics (36 atoms, 12 k-points, 1 k-point for the optics, 103 empty bands): 81 s on 16 vCPUs (Intel Xeon).", "Together these used 2.1 vCPU-hours."]}}